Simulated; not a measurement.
{"material": "amorphous SiO₂/largely crystalline HfO₂ with an oxide layer of 75% Ac and 25% Ga", "family": "dipole layers between amorphous silica and largely crystalline hafnia", "design": {"dopant": "Ac", "codopant": "Ga", "share": 25}, "added_cations_1e14_per_cm2": {"Ac": 5.44, "Ga": 1.81}, "method": "Learned potentials made this structure. NEP89 quenched the two films, and PET-MAD relaxed them, and then, with every mass set to 25 u, melted the middle of the stack at 5000 K, held it at 3200 K for 4.5 ps, cooled it to 1400 K in 9 ps and then to 100 K, and relaxed it. r²SCAN at 500 eV (PAW, Γ point, dipole correction) then relaxed it for up to 12 steps, towards 0.12 eV/Å. Atoms tagged 0 stayed where the potentials put them, and those tagged 2 moved as one body. The undoped stacks' and crystalline oxides' values were calculated beforehand in the DFT code, with the same PAW files. A threshold shift is the vacuum step of a blank, which is the same stack with a layer of HfO₂, less this stack's.", "check_against_measurements": "This method missed its check: for six elements, differences between mean shifts were 0.32 V off, where 0.25 was allowed and predicting no change gives 0.44. That supports a large change's direction, and not its size. The other quantities are unchecked. No measured shift was compared for Ac. No measured shift was compared for Ga.", "limits": "There is no silicon channel, gate metal or fixed charge, and the layer was put at the interface by hand. The potentials have no explicit long-range electrostatics. PET-MAD's energies favour large dipoles more than r²SCAN's do, so it probably exaggerates differences between layers. The slab's free faces can set its gap. The melt's height is fixed by an assumed volume for each oxide, which the added thickness mostly repeats.", "note": "This is one small glass. Its step scatters from glass to glass by 0.6 to 1.2 V, depending on the layer, so only the mean of many is a prediction. A state's shares are as the DFT code divides it among the atoms, and another division would give other shares.", "zero_of_the_shifts": "The blank only adds HfO₂ to HfO₂, which should shift nothing, yet its vacuum step lies 0.26 ± 0.05 V from that of the stack with no layer, for an unknown cause. So the zero of these shifts is unsure by about that much, and those from the blank were mostly more negative than the measured ones.", "threshold_shift_of_all_cells_V": {"mean": -0.491, "standard_error": 0.072, "cells": 126, "mean_from_the_stack_with_no_layer": -0.238}, "r2SCAN": {"vacuum_step_hafnia_less_silica_eV": -0.378, "slab_gap_eV": 4.115, "highest_filled_state_shares": {"O": 0.95, "Si": 0.0, "Hf": 0.05, "Ac": 0.0, "Ga": 0.0}, "lowest_empty_state_shares": {"O": 0.56, "Si": 0.02, "Hf": 0.19, "Ac": 0.08, "Ga": 0.15}, "threshold_shift_V": -0.648, "largest_force_left_eV_per_angstrom": 0.749, "dopants": {"Ac": {"effective_coordination_number": 5.96, "oxygen_bond_angstrom": 2.573, "share_of_its_oxygens_on_Si": 0.32, "share_of_its_oxygens_on_Hf": 0.68}, "Ga": {"effective_coordination_number": 5.06, "oxygen_bond_angstrom": 1.969, "share_of_its_oxygens_on_Si": 0.0, "share_of_its_oxygens_on_Hf": 0.91}}, "Si_O_Si_bridges": 45, "oxygens_on_one_Si": 6, "O_O_bonds": 0}, "structure_from_the_learned_potentials": {"cell_angstrom": [10.5, 10.5, 29.0], "elements": "O Si O Si O O O O O O Si O Si O O O O Si O Si O O O Si O O Si O O O O Si Si Si O O Si O Si O O O O O O O Si Si Si O Si O Si Si O Si O O O O Si O Si Si O O O O O O Si O O Hf O O O O O O O Hf O O Hf O O Hf Hf Hf Hf O O O O O Hf O O O O O Hf O Hf Hf Hf O Hf O Hf Hf O O O Hf O Hf Hf O O O O Hf O O O O O O Hf O O Hf O O Hf O O Hf Hf O O O Ac Ac O O Ga Ac O O Ga O Ac Ac O Ac O O O O O O", "tags": "10001100010110110101101110011001111100011100111000100111100001000000010011211212221112221112221121211221212112211211211221221222211222112112221111111111111111111111", "positions_angstrom": [[1.07, 3.561, 9.805], [8.499, 0.38, 6.256], [6.005, 5.307, 7.848], [9.253, 5.872, 6.791], [5.025, 4.401, 12.342], [6.942, 4.021, 9.841], [2.183, 1.842, 8.037], [8.112, 10.235, 7.699], [0.698, 2.908, 6.117], [5.804, 9.336, 9.395], [9.8, 2.844, 6.964], [7.878, 6.556, 10.34], [1.004, 2.067, 9.136], [5.594, 0.103, 7.23], [2.843, 3.328, 11.8], [9.276, 0.377, 11.683], [1.512, 9.627, 7.706], [5.47, 9.486, 11.013], [10.091, 1.973, 8.3], [9.072, 7.386, 9.599], [4.444, 3.826, 9.695], [7.318, 10.379, 5.244], [7.333, 0.712, 9.747], [3.895, 4.336, 11.15], [7.014, 9.484, 11.726], [7.854, 5.862, 5.959], [1.434, 7.113, 5.942], [10.17, 7.377, 13.022], [2.856, 8.256, 9.649], [1.994, 0.681, 5.676], [9.397, 4.352, 7.33], [0.589, 6.914, 11.811], [0.243, 1.101, 11.85], [0.271, 3.977, 11.154], [0.821, 5.26, 12.041], [4.64, 0.225, 11.559], [5.011, 2.874, 6.041], [5.503, 6.865, 5.741], [4.252, 7.87, 5.749], [8.813, 8.956, 9.899], [2.051, 7.614, 12.014], [0.992, 1.011, 10.379], [9.069, 6.907, 8.055], [4.816, 9.271, 5.033], [0.012, 7.079, 10.309], [3.466, 5.868, 10.805], [6.199, 4.754, 13.396], [2.5, 8.381, 8.097], [2.096, 2.129, 6.432], [8.59, 2.023, 6.234], [3.311, 7.454, 10.979], [5.71, 4.23, 5.46], [5.738, 3.947, 8.725], [7.832, 4.985, 10.785], [7.457, 5.11, 12.38], [8.159, 10.194, 10.731], [9.313, 4.414, 10.653], [1.685, 7.072, 7.562], [0.053, 6.23, 5.823], [9.991, 10.393, 5.95], [1.025, 9.971, 6.176], [0.048, 2.711, 12.15], [6.66, 10.376, 8.412], [6.28, 5.552, 6.248], [3.852, 8.416, 7.216], [5.303, 1.534, 5.159], [3.381, 3.003, 6.007], [5.571, 2.79, 7.586], [1.128, 8.597, 5.347], [6.495, 3.58, 14.425], [5.718, 0.02, 5.607], [2.946, 6.941, 5.256], [1.626, 2.017, 19.701], [5.456, 6.561, 16.244], [6.403, 9.181, 22.147], [9.192, 6.007, 15.253], [10.45, 7.098, 18.995], [6.401, 3.934, 22.148], [9.072, 9.004, 17.838], [8.154, 3.608, 23.959], [8.153, 8.859, 23.96], [4.651, 5.048, 22.442], [4.176, 8.055, 16.586], [0.912, 10.073, 20.172], [10.159, 1.339, 19.567], [9.902, 9.182, 22.144], [1.16, 1.166, 23.907], [8.152, 10.297, 22.434], [1.008, 3.021, 17.23], [3.04, 3.466, 20.044], [9.939, 5.115, 19.457], [9.905, 1.207, 21.953], [4.654, 1.166, 23.906], [2.899, 3.935, 22.149], [0.308, 1.073, 17.624], [3.536, 5.525, 16.066], [4.653, 10.296, 22.435], [7.714, 1.194, 17.207], [1.15, 3.606, 23.967], [0.573, 5.078, 17.474], [6.097, 9.865, 18.216], [6.402, 6.458, 21.957], [2.902, 7.712, 23.538], [6.868, 3.172, 18.876], [2.902, 2.459, 23.534], [6.046, 8.56, 19.742], [9.902, 2.461, 23.535], [10.297, 3.271, 15.699], [9.27, 7.054, 16.984], [1.148, 8.859, 23.961], [1.152, 5.046, 22.441], [9.569, 8.749, 19.817], [4.516, 9.754, 20.353], [2.905, 1.212, 21.947], [9.044, 9.419, 15.253], [2.875, 0.276, 19.675], [4.648, 3.606, 23.962], [6.039, 1.482, 18.46], [4.498, 10.017, 16.379], [9.905, 3.931, 22.148], [8.145, 1.169, 23.904], [8.151, 5.057, 20.385], [1.158, 6.418, 23.911], [1.151, 10.298, 22.434], [8.632, 0.094, 20.082], [2.907, 6.462, 21.954], [2.901, 9.186, 22.152], [9.902, 6.458, 21.957], [8.154, 6.418, 23.912], [5.953, 6.151, 14.271], [6.448, 5.079, 19.277], [6.4, 1.208, 21.948], [4.653, 8.855, 23.96], [6.403, 7.71, 23.539], [2.874, 3.983, 18.147], [9.832, 3.174, 18.845], [9.902, 7.714, 23.536], [1.337, 4.834, 20.264], [4.933, 1.91, 16.876], [6.4, 2.46, 23.532], [8.154, 5.048, 22.439], [4.652, 6.415, 23.916], [5.724, 4.777, 17.211], [4.243, 1.839, 19.555], [3.448, 1.449, 13.15], [0.883, 5.341, 14.792], [8.378, 5.53, 17.99], [4.713, 8.101, 11.489], [4.016, 3.696, 16.643], [0.829, 9.963, 15.739], [6.24, 9.841, 15.454], [3.192, 10.426, 15.002], [7.761, 9.919, 16.602], [7.862, 7.975, 20.198], [7.971, 3.496, 16.352], [7.933, 7.869, 13.832], [2.464, 2.978, 15.772], [2.427, 6.644, 18.062], [0.813, 7.549, 16.324], [7.287, 7.472, 16.364], [1.145, 0.52, 13.045], [2.934, 10.125, 17.863], [4.666, 4.707, 20.257], [5.492, 6.937, 18.788]]}, "structure_after_r2SCAN": {"cell_angstrom": [10.5, 10.5, 29.0], "elements": "O Si O Si O O O O O O Si O Si O O O O Si O Si O O O Si O O Si O O O O Si Si Si O O Si O Si O O O O O O O Si Si Si O Si O Si Si O Si O O O O Si O Si Si O O O O O O Si O O Hf O O O O O O O Hf O O Hf O O Hf Hf Hf Hf O O O O O Hf O O O O O Hf O Hf Hf Hf O Hf O Hf Hf O O O Hf O Hf Hf O O O O Hf O O O O O O Hf O O Hf O O Hf O O Hf Hf O O O Ac Ac O O Ga Ac O O Ga O Ac Ac O Ac O O O O O O", "tags": "10001100010110110101101110011001111100011100111000100111100001000000010011211212221112221112221121211221212112211211211221221222211222112112221111111111111111111111", "positions_angstrom": [[1.164, 3.566, 9.71], [8.499, 0.38, 6.256], [6.005, 5.307, 7.848], [9.253, 5.872, 6.791], [5.073, 4.204, 12.105], [6.993, 3.952, 9.741], [2.183, 1.842, 8.037], [8.112, 10.235, 7.699], [0.698, 2.908, 6.117], [5.934, 9.171, 9.279], [9.8, 2.844, 6.964], [7.969, 6.489, 10.384], [1.012, 2.061, 9.109], [5.594, 0.103, 7.23], [2.715, 3.428, 11.79], [9.241, 0.428, 11.626], [1.512, 9.627, 7.706], [5.532, 9.338, 10.873], [10.091, 1.973, 8.3], [9.119, 7.372, 9.6], [4.406, 3.804, 9.62], [7.318, 10.379, 5.244], [7.29, 0.691, 9.747], [3.846, 4.292, 11.081], [7.031, 9.394, 11.648], [7.854, 5.862, 5.959], [1.434, 7.113, 5.942], [10.154, 7.587, 12.787], [2.879, 8.262, 9.64], [1.994, 0.681, 5.676], [9.397, 4.352, 7.33], [0.615, 6.948, 11.722], [0.231, 1.093, 11.791], [0.337, 3.974, 11.036], [0.764, 5.291, 11.918], [4.668, 0.079, 11.248], [5.011, 2.874, 6.041], [5.503, 6.865, 5.741], [4.252, 7.87, 5.749], [8.847, 8.939, 9.879], [2.1, 7.593, 11.994], [0.972, 1.004, 10.325], [9.069, 6.907, 8.055], [4.816, 9.271, 5.033], [0.106, 7.092, 10.187], [3.44, 5.826, 10.72], [6.265, 4.329, 13.172], [2.5, 8.381, 8.097], [2.096, 2.129, 6.432], [8.59, 2.023, 6.234], [3.344, 7.406, 10.94], [5.71, 4.23, 5.46], [5.738, 3.947, 8.725], [7.931, 4.862, 10.674], [7.554, 4.772, 12.23], [8.158, 10.17, 10.708], [9.408, 4.352, 10.425], [1.685, 7.072, 7.562], [0.053, 6.23, 5.823], [9.991, 10.393, 5.95], [1.025, 9.971, 6.176], [0.054, 2.726, 12.065], [6.66, 10.376, 8.412], [6.28, 5.552, 6.248], [3.852, 8.416, 7.216], [5.303, 1.534, 5.159], [3.381, 3.003, 6.007], [5.571, 2.79, 7.586], [1.128, 8.597, 5.347], [6.484, 3.011, 14.018], [5.718, 0.02, 5.607], [2.946, 6.941, 5.256], [1.596, 1.153, 18.813], [5.566, 5.96, 16.03], [6.403, 8.396, 21.549], [9.321, 5.313, 14.807], [10.486, 6.137, 18.504], [6.4, 3.15, 21.55], [9.367, 8.305, 17.574], [8.153, 2.823, 23.361], [8.152, 8.075, 23.362], [4.65, 4.264, 21.844], [4.296, 7.452, 16.052], [0.919, 9.223, 19.549], [9.975, 0.163, 18.472], [9.901, 8.398, 21.545], [1.159, 0.381, 23.308], [8.151, 9.512, 21.835], [1.223, 2.099, 16.721], [3.01, 2.579, 19.501], [9.979, 4.096, 18.811], [9.904, 0.423, 21.354], [4.653, 0.381, 23.308], [2.899, 3.151, 21.551], [0.466, 0.123, 16.73], [3.707, 4.875, 15.73], [4.653, 9.511, 21.836], [8.082, 0.31, 17.191], [1.15, 2.821, 23.369], [0.741, 4.146, 17.006], [6.283, 9.038, 17.728], [6.402, 5.674, 21.359], [2.901, 6.927, 22.94], [6.918, 2.354, 18.467], [2.901, 1.674, 22.936], [6.136, 7.755, 19.245], [9.902, 1.677, 22.936], [10.472, 2.424, 15.222], [9.393, 6.312, 16.502], [1.147, 8.074, 23.363], [1.152, 4.262, 21.843], [9.63, 7.709, 19.492], [4.548, 8.955, 19.759], [2.904, 0.428, 21.348], [9.132, 8.699, 15.036], [2.854, -0.54, 19.048], [4.647, 2.821, 23.364], [6.125, 0.632, 18.21], [4.65, 9.424, 15.794], [9.905, 3.146, 21.55], [8.145, 0.384, 23.306], [8.218, 4.199, 19.807], [1.158, 5.634, 23.312], [1.15, 9.514, 21.835], [8.534, -0.926, 19.692], [2.906, 5.677, 21.356], [2.9, 8.402, 21.554], [9.901, 5.673, 21.359], [8.153, 5.633, 23.314], [6.069, 5.671, 14.082], [6.475, 4.251, 18.798], [6.4, 0.424, 21.35], [4.653, 8.071, 23.362], [6.403, 6.925, 22.94], [3.026, 3.142, 17.641], [9.861, 2.175, 18.157], [9.902, 6.93, 22.938], [1.346, 3.939, 19.708], [5.227, 1.068, 16.49], [6.4, 1.676, 22.934], [8.154, 4.263, 21.841], [4.652, 5.631, 23.318], [5.877, 3.983, 16.77], [4.284, 1.012, 19.114], [3.572, 1.28, 12.93], [1.064, 4.49, 14.43], [8.487, 4.653, 17.39], [4.813, 7.948, 11.387], [4.26, 3.064, 16.227], [0.965, 9.09, 14.779], [6.462, 9.212, 15.001], [3.466, 9.857, 14.344], [7.887, 9.04, 16.412], [7.869, 6.917, 19.569], [8.112, 2.618, 15.951], [7.756, 7.545, 13.525], [2.758, 2.298, 15.264], [2.446, 5.866, 17.633], [0.943, 6.724, 15.875], [7.429, 6.951, 16.151], [1.15, 0.422, 12.891], [3.118, 9.489, 17.248], [4.647, 3.888, 19.701], [5.485, 6.15, 18.261]]}, "run_times": ["melt and quench of 2 cells with the learned potential PET-MAD, 64 runs (164 atoms): 3,773 to 7,438 s each on 4 vCPUs (AMD EPYC).", "r²SCAN relaxation, 128 runs (164 atoms): 340 to 8,489 s each on 16 vCPUs (AMD EPYC, Intel Xeon).", "HSE06 single point, 4 runs (164 atoms): 819 to 1,460 s each on 16 vCPUs (AMD EPYC)."]}